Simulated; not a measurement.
{"formula": "Cr2GeVSe6", "space_group": "R3", "property": "magnetic ground state among collinear orders", "method": {"name": "r²SCAN", "program": "dft", "known_error": "On metals of V to Ni other than oxides and halides in our tests, it told rightly whether a magnet has a net moment or is an antiferromagnet in 82 of 96, made strong magnets' net moments 14% too large on average, and gave moments to 13 of 22 that have no magnetic order. Its competing phases and elements may have used any of our builds. Put on one zero, their energies agreed within 0.13 meV per atom in nine of ten, but about one magnetic run in fifty ended in another state."}, "notes": ["The moments are spins alone, and a site's is that within a sphere whose radius is about 0.4 of its atom's shortest bond.", "A label such as Cr1 counts that element's sites, in the structure's order.", "The polarisation is averaged over about 0.1 eV.", "Moments that are too large can reverse the polarisation's sign, as they do in iron.", "In our tests r²SCAN made most magnetic metals' net moments too large, a few by over half. A weak moment can be several times too large, and even a large one may not be real.", "Without a U, r²SCAN can turn an insulating sulfide or selenide with moments into a metal, as r²SCAN did GaV₄S₈ in our tests, though most such metals had no gap in HSE06 either."], "caution": "Some of these results are doubtful; see the notes after them.", "structure": {"cell": {"a": 6.464, "c": 17.231}, "sites": [["Cr", "3a", 0, 0, 0], ["Cr", "3a", 0, 0, 0.4978], ["Ge", "3a", 0, 0, 0.1943], ["V", "3a", 0, 0, 0.6909], ["Se", "9b", 0.0049, 0.6898, 0.0926], ["Se", "9b", 0.0229, 0.3732, 0.2612]], "relaxed_in": "r²SCAN", "starting_structure": "a calculated one from the Alexandria database"}, "values": {"magnetic_order": "ferromagnetic", "kind_of_order_is_decided_in_this_method": true, "net_moment_μB_per_formula_unit": 7.6, "magnetisation_T": 0.43, "site_moments_μB": {"Cr1": 2.92, "Cr2": 2.93, "V": 1.86, "Se1": -0.14, "Se2": -0.12}, "spin_polarisation_at_fermi_level_percent": 44, "list_of_orders": [{"order": "parallel spins", "energy_meV_per_magnetic_atom": 0}, {"order": "spins opposed in none of the Cr2–V pairs at 3.33 Å, 1/3 of the Cr1–V pairs at 3.76 Å, 2/3 of the Cr2–V pairs at 4.45 Å, 1/3 of the Cr1–Cr2 pairs at 4.69 Å and 1/3 at 4.73 Å", "energy_meV_per_magnetic_atom": 21}, {"order": "spins opposed in all of the Cr2–V pairs at 3.33 Å, none of the Cr1–V pairs at 3.76 Å, none of the Cr2–V pairs at 4.45 Å, none of the Cr1–Cr2 pairs at 4.69 Å and all at 4.73 Å", "energy_meV_per_magnetic_atom": 23}, {"order": "Cr opposed to V (spins opposed in all of the Cr2–V pairs at 3.33 Å, all of the Cr1–V pairs at 3.76 Å, all of the Cr2–V pairs at 4.45 Å, none of the Cr1–Cr2 pairs at 4.69 Å and none at 4.73 Å)", "energy_meV_per_magnetic_atom": 62}]}, "ground_state": {"method": "r²SCAN", "program": "dft", "energy_above_hull_meV_per_atom": 101}, "notes_on_the_results": {"notes": ["By their coarse meshes of k-points, the list's energies can be several meV off.", "This is the lowest state found from 18 collinear starts. The list's distances and energies, per Cr or V atom, are from rougher runs with fewer k-points, on the structure relaxed from parallel spins. With the two compared states relaxed and with the full k-points, the best other state lies 8.2 meV per Cr or V atom higher. The list leaves out further states, from +26 up.", "It isn't a half-metal: the majority spin has a gap of 0.08 eV, but the Fermi level lies 0.24 eV below it."]}}